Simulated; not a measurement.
{"formula": "Sc6Sn5", "space_group": "Ibam", "property": "electric field gradients and quadrupole couplings", "method": {"name": "r²SCAN", "program": "dft", "known_error": "In our tests on 74 crystals, 83 quadrupole couplings of various elements lay typically 10% from the measured ones, and within 25% four times in five, though small ones can be far off."}, "notes": ["The gradients are for atoms at rest. Vzz is the tensor's principal value of largest size. A coupling is the size of eQVzz/h, for the isotope's tabulated quadrupole moment Q (Stone, IAEA, INDC(NDS)-0833, 2021). A site's number counts its element's sites in the structure's order.", "Spin–orbit coupling is left out, which can move the gradients at and beside Sn. In our tests it moved some heavy elements' by next to nothing, and Bi's in Bi₂Se₃ by over half."], "caution": "Some of these results are doubtful; see the notes after them.", "structure": {"cell": {"a": 8.852, "b": 19.078, "c": 6.089}, "sites": [["Sc", "8g", 0, 0.3061, 0.25], ["Sc", "8j", 0.1153, 0.1417, 0], ["Sc", "8j", 0.238, 0.4388, 0], ["Sn", "4a", 0, 0, 0.25], ["Sn", "8j", 0.0969, 0.5728, 0], ["Sn", "8j", 0.1963, 0.7924, 0]], "relaxed_in": "r²SCAN", "starting_structure": "a calculated one from the Materials Project"}, "values": {"sites": {"Sc1": {"Vzz_1e21_V_per_m2": 1.96, "asymmetry": 0.29, "Vzz_axis": "towards a neighbouring Sn", "isotope": "45Sc", "quadrupole_coupling_size_MHz": 10.4, "highest_NQR_line_MHz": 2.21}, "Sc2": {"Vzz_1e21_V_per_m2": -2.01, "asymmetry": 0.71, "Vzz_axis": "towards a neighbouring Sn", "isotope": "45Sc", "quadrupole_coupling_size_MHz": 10.7, "highest_NQR_line_MHz": 2.17}, "Sc3": {"Vzz_1e21_V_per_m2": 1.88, "asymmetry": 0.42, "Vzz_axis": "along c", "isotope": "45Sc", "quadrupole_coupling_size_MHz": 10.0, "highest_NQR_line_MHz": 2.1}, "Sn1": {"Vzz_1e21_V_per_m2": 20.1, "asymmetry": 0.65}, "Sn2": {"Vzz_1e21_V_per_m2": -16.9, "asymmetry": 0.31}, "Sn3": {"Vzz_1e21_V_per_m2": -12.3, "asymmetry": 0.83}}}, "ground_state": {"method": "r²SCAN", "program": "dft", "energy_above_hull_meV_per_atom": 0, "magnetic_order": "none"}, "notes_on_the_results": {"notes": ["At Sn1, Sn2 and Sn3, a coarser mesh of k-points may change the gradient by up to a quarter, or by 0.04 × 10²¹ V/m² where it is small.", "Where the asymmetry is near 1, Vzz's sign and axis say little."]}, "run_times": {"this_property": ["r²SCAN single point with electric field gradients, 2 runs (22 atoms): 15 s (200 k-points) and 30 s (384 k-points) on 16 vCPUs (AMD EPYC)."]}}